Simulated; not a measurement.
{"formula": "Cd2TeS", "space_group": "P3m1", "property": "Raman spectrum", "method": {"name": "harmonic modes at Γ, from force constants by displacements in r²SCAN+rVV10, and Born charges and Raman tensors by perturbation theory in r²SCAN, with Placzek's formula for a powder's areas at 532 nm and 300 K, off resonance", "program": "The DFT code, with our own scripts for the modes, their symmetries and their areas", "known_error": "In our tests on 40 insulators, half of 110 measured Raman lines were met within 1.4%, and nine in ten within 7%."}, "notes": ["Strongest means of largest area. Widths aren't calculated, and a narrow line may stand taller.", "Only a few kinds of bond are examined in naming a mode's motion, so it may also stretch others.", "Stability away from Γ wasn't calculated.", "The values leave out spin–orbit coupling.", "The remaining notes are on the crystal's structure and ground state.", "The ground state's two gaps alone don't show whether spin–orbit coupling has inverted the bands.", "With spin–orbit coupling a gap in r²SCAN+rVV10 is usually too narrow, unless the bands are inverted, so it needn't be nearer the real one than the gap without."], "caution": "Some of these results are doubtful; see the notes after them.", "values": {"lines_allowed_by_symmetry": 6, "strongest_line_cm-1": null, "strongest_line_percent_of_area": null, "strongest_line_efficiency_1e-9_per_cm_per_sr": null, "total_efficiency_1e-9_per_cm_per_sr": null, "lines": [{"frequency_cm-1": 30, "symmetry": "E", "area_percent_of_strongest": null, "kinetic_energy_and_motion": "Cd 72%, Te 18%"}, {"frequency_cm-1": 122, "symmetry": "A1", "area_percent_of_strongest": null, "kinetic_energy_and_motion": "Cd 95%"}, {"frequency_cm-1": 148, "symmetry": "A1", "area_percent_of_strongest": null, "kinetic_energy_and_motion": "Te 65%, Cd 35%"}, {"frequency_cm-1": 152, "symmetry": "E", "area_percent_of_strongest": null, "kinetic_energy_and_motion": "Cd 51%, Te 49%"}, {"frequency_cm-1": 208, "symmetry": "E", "area_percent_of_strongest": null, "kinetic_energy_and_motion": "S 81%, Cd 19%; stretches Cd–S"}, {"frequency_cm-1": 261, "symmetry": "A1", "area_percent_of_strongest": null, "kinetic_energy_and_motion": "S 86%; stretches Cd–S"}], "optical_modes_by_where_symmetry_allows_them": {"Raman and infrared": "3A1 + 3E"}, "mean_electronic_permittivity": 6.68}, "structure": {"cell": {"a": 4.366, "c": 7.169}, "sites": [["Cd", "1a", 0, 0, 0], ["Cd", "1b", "1/3", "2/3", 0.447], ["Te", "1a", 0, 0, 0.6059], ["S", "1b", "1/3", "2/3", 0.0943]], "relaxed_in": "r²SCAN+rVV10", "starting_structure": "a calculated one from the Materials Project"}, "ground_state": {"method": "r²SCAN+rVV10", "program": "dft", "energy_above_hull_meV_per_atom": 52, "magnetic_order": "none"}, "notes_on_the_results": {"notes": ["In r²SCAN+rVV10 the least direct gap is only 0.45 eV, under our limit of 0.7 eV, below which a response of third order depends strongly on the gap, and may not be converged. So the lines' areas are unsettled, and nothing that rests on them counts as a value.", "Its lines under 50 cm⁻¹ aren't counted among the strongest, in the shares or in the efficiencies. They lie close to the laser's own line, and their areas go nearly as the inverse square of an unsure frequency. As calculated, and in percent of the strongest line above 50 cm⁻¹, the area is 4 at 30 cm⁻¹.", "By the unsettled areas, the line of largest area above 50 cm⁻¹, at 122 cm⁻¹ and of symmetry A1, has an efficiency of 3871 × 10⁻⁹ per cm and steradian, and 94% of the area of all the transverse lines above 50 cm⁻¹. Together, they have 4120 × 10⁻⁹ per cm and steradian.", "In the vibration at 122 cm⁻¹, with the largest move of an atom taken as 0.1 Å, the first-order changes of length include +0.03 to +0.04 Å for Cd–S (2.53 to 2.61 Å long, and changing most at 2.61) and −0.10 to −0.03 Å for Cd–Te (2.77 to 2.82 Å long, and changing most at 2.82).", "For the three strongest lines above 50 cm⁻¹ by the unsettled areas, the sites with at least 15% of the kinetic energy are: Cd1 (55%) and Cd2 (39%) in the A1 line at 122 cm⁻¹; Te (65%), Cd2 (20%) and Cd1 (15%) in the A1 line at 148 cm⁻¹; S (81%) and Cd1 (19%) in the E line at 208 cm⁻¹. An element's sites are numbered in the structure's order.", "With a least direct gap of only 0.45 eV in r²SCAN+rVV10, the Raman strengths are rough, and in our test a gap of 1.2 eV gave ZnO the wrong strongest line. They grow fast as a gap narrows, so any error in the gap shows in them, and a laser of 2.33 eV that is near the real gap, or above it, gives other strengths, by resonance.", "Polar modes are given at their transverse frequencies, with only the Raman area that is scattered within about 15 cm⁻¹ of those. Their longitudinal and oblique waves scatter at other frequencies, up to 288 cm⁻¹, and are left out of the lines, the total and the shares.", "The remaining notes are on the crystal's structure and ground state.", "Another structure of this formula, one from Alexandria in space group I-42d, lies 33 meV per atom below the crystal.", "In r²SCAN+rVV10, a gap as narrow as this crystal's is often half the real one, or less."]}, "run_times": {"this_property": ["r²SCAN+rVV10 finite-difference Γ-point phonons with their ground state (4 atoms, 450 k-points): 23 s on 16 vCPUs (AMD EPYC).", "r²SCAN DFPT permittivity and Born charges with their ground state (4 atoms, 450 k-points, further k-points of its own for the field's response): 45 s on 4 vCPUs (AMD EPYC 9R45).", "r²SCAN DFPT Raman tensors and χ⁽²⁾ with their ground state (4 atoms, 144 k-points, 600-point k-mesh for the density and further k-points of its own for the field's response): 2.4 min on 16 vCPUs (Intel Xeon).", "Together these used 48 vCPU-minutes."]}}